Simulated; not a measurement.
{"formula": "Rb4P2S6·6H2O", "space_group": "P2_1/c", "property": "electric field gradients and quadrupole couplings", "method": {"name": "r²SCAN", "program": "dft", "known_error": "In our tests on 74 crystals, 83 quadrupole couplings of various elements lay typically 10% from the measured ones, and within 25% four times in five, though small ones can be far off."}, "notes": ["The gradients are for atoms at rest. Vzz is the tensor's principal value of largest size. A coupling is the size of eQVzz/h, for the isotope's tabulated quadrupole moment Q (Stone, IAEA, INDC(NDS)-0833, 2021). A site's number counts its element's sites in the structure's order.", "Our tests had no ²H. Where water or a CH₃, NH₃ or NH₄ group turns, a measured coupling is an average, and can be far smaller.", "The remaining notes are on the crystal's structure and ground state.", "The gap in r²SCAN is typically 20 to 30% too narrow, by our tests."], "caution": "Some of these results are doubtful; see the notes after them.", "values": {"sites": {"Rb1": {"Vzz_1e21_V_per_m2": 2.58, "asymmetry": 0.57, "Vzz_axis": "at 87° to its shortest bond (to O)", "isotope": "87Rb", "quadrupole_coupling_size_MHz": 8.31, "highest_NQR_line_MHz": 4.37}, "Rb2": {"Vzz_1e21_V_per_m2": 3.92, "asymmetry": 0.55, "Vzz_axis": "at 86° to its shortest bond (to O)", "isotope": "87Rb", "quadrupole_coupling_size_MHz": 12.6, "highest_NQR_line_MHz": 6.63}, "H1": {"Vzz_1e21_V_per_m2": 3.58, "asymmetry": 0.1, "isotope": "2H", "quadrupole_coupling_size_MHz": 0.247, "highest_NQR_line_MHz": 0.191}, "H2": {"Vzz_1e21_V_per_m2": 3.4, "asymmetry": 0.11, "isotope": "2H", "quadrupole_coupling_size_MHz": 0.235, "highest_NQR_line_MHz": 0.183}, "H3": {"Vzz_1e21_V_per_m2": 3.24, "asymmetry": 0.11, "isotope": "2H", "quadrupole_coupling_size_MHz": 0.224, "highest_NQR_line_MHz": 0.174}, "H4": {"Vzz_1e21_V_per_m2": 3.57, "asymmetry": 0.09, "isotope": "2H", "quadrupole_coupling_size_MHz": 0.247, "highest_NQR_line_MHz": 0.191}, "H5": {"Vzz_1e21_V_per_m2": 3.47, "asymmetry": 0.12, "isotope": "2H", "quadrupole_coupling_size_MHz": 0.24, "highest_NQR_line_MHz": 0.187}, "H6": {"Vzz_1e21_V_per_m2": 3.68, "asymmetry": 0.09, "isotope": "2H", "quadrupole_coupling_size_MHz": 0.254, "highest_NQR_line_MHz": 0.196}, "P": {"Vzz_1e21_V_per_m2": -0.66, "asymmetry": 0.08}, "O1": {"Vzz_1e21_V_per_m2": -12.6, "asymmetry": 0.9, "isotope": "17O", "quadrupole_coupling_size_MHz": 7.79, "highest_NQR_line_MHz": 2.09}, "O2": {"Vzz_1e21_V_per_m2": -12.6, "asymmetry": 0.92, "isotope": "17O", "quadrupole_coupling_size_MHz": 7.79, "highest_NQR_line_MHz": 2.09}, "O3": {"Vzz_1e21_V_per_m2": -12.9, "asymmetry": 0.89, "isotope": "17O", "quadrupole_coupling_size_MHz": 7.97, "highest_NQR_line_MHz": 2.15}, "S1": {"Vzz_1e21_V_per_m2": 19.0, "asymmetry": 0.14, "isotope": "33S", "quadrupole_coupling_size_MHz": 31.9, "highest_NQR_line_MHz": 16.0}, "S2": {"Vzz_1e21_V_per_m2": 18.8, "asymmetry": 0.15, "isotope": "33S", "quadrupole_coupling_size_MHz": 31.6, "highest_NQR_line_MHz": 15.8}, "S3": {"Vzz_1e21_V_per_m2": 18.7, "asymmetry": 0.13, "isotope": "33S", "quadrupole_coupling_size_MHz": 31.3, "highest_NQR_line_MHz": 15.7}}}, "structure": {"cell": {"a": 9.101, "b": 12.833, "c": 9.164, "beta": 114.94}, "sites": [["Rb", "4e", 0.1077, 0.1881, 0.1766], ["Rb", "4e", 0.3516, 0.6343, 0.8984], ["H", "4e", 0.2214, 0.5507, 0.4722], ["H", "4e", 0.3734, 0.6238, 0.5455], ["H", "4e", 0.3956, 0.0304, 0.1647], ["H", "4e", 0.3796, 0.1553, 0.8321], ["H", "4e", 0.4121, 0.158, 0.0141], ["H", "4e", 0.4565, 0.605, 0.2532], ["P", "4e", 0.1127, 0.5007, 0.1179], ["O", "4e", 0.2951, 0.5848, 0.5718], ["O", "4e", 0.4253, 0.1023, 0.2036], ["O", "4e", 0.4432, 0.1904, 0.9345], ["S", "4e", 0.0466, 0.0585, 0.7867], ["S", "4e", 0.1819, 0.652, 0.1584], ["S", "4e", 0.2728, 0.0914, 0.5773]], "relaxed_in": "r²SCAN", "starting_structure": "a calculated one from the Materials Project"}, "ground_state": {"method": "r²SCAN", "program": "dft", "energy_above_hull_meV_per_atom": 6, "magnetic_order": "none"}, "notes_on_the_results": {"notes": ["Where the asymmetry is near 1, Vzz's sign and axis say little."]}, "run_times": {"this_property": ["r²SCAN single point with electric field gradients (60 atoms, 48 k-points): 20 s on 16 vCPUs (AMD EPYC)."]}}